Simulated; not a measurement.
{"formula": "LaPdPtGe2", "space_group": "P4/nmm", "property": "orbital make-up of the electronic states", "method": {"name": "r²SCAN, with Löwdin's projections of the states", "program": "our DFT code", "known_error": "In our tests on 61 crystals, our DFT code and VASP agreed within 0.05 eV on a centre and 1 point on a share nine times in ten, but another choice of orbitals often changes a share by 10 to 60% of itself, and typically moves a centre by 0.1 eV, or by 0.3 for an early metal's d and 0.7 for a metal's p."}, "notes": ["Our DFT code projects the states on free atoms' orbitals, made orthogonal by Löwdin's method, and our own script averages over energy, so counts and shares are approximate.", "A shell's centre is the mean energy of the middle 80% of its filled states, over all its element's atoms, and its marks are the means around their 10% and 90% points. Its count includes its share of the bonds, so a formally empty shell has one too.", "Energies are from the Fermi level, and states are counted down to −12 eV, or −17 for La 5d, Ge 4s and Ge 4p. A shell may have gaps between its marks, so its centre is a mean and needn't be a level. Weight in a distant band can pull a mark far out, and the centre too.", "Densities of states are of both spins, and are converged to about 5%, except beside narrow peaks and in dips. Those at the Fermi level are averaged over about 0.1 eV, so beside a steep edge they take in its tail.", "The rest of the states lies in shells that aren't named, such as most elements' outer s, or in no orbital, as between the atoms. Most metals' empty p shells aren't projected on, so their neighbours' counts and shares take in part of that weight.", "The d shell of La is wide enough to take in part of the neighbours' states, so its weight in the filled states and at the Fermi level can be too high.", "The f shell of La is empty in the free atom, so its count is mixed in from other states, and its weight in the filled states and at the Fermi level depends much on the projection.", "These states are calculated without spin–orbit coupling, which would split Pt 5d."], "values": {"filled_shells": {"La 5d": {"electrons_per_atom": 2.1, "centre_eV": -2.69, "lower_mark_eV": -8.1, "upper_mark_eV": -0.3}, "La 4f": {"electrons_per_atom": 0.2, "centre_eV": -2.11, "lower_mark_eV": -5.6, "upper_mark_eV": -0.2}, "Pd 4d": {"electrons_per_atom": 9.2, "centre_eV": -3.41, "lower_mark_eV": -4.8, "upper_mark_eV": -1.8}, "Pt 5d": {"electrons_per_atom": 8.9, "centre_eV": -4.12, "lower_mark_eV": -6.0, "upper_mark_eV": -2.2}, "Ge 4s": {"electrons_per_atom": 1.4, "centre_eV": -9.0, "lower_mark_eV": -10.8, "upper_mark_eV": -2.9}, "Ge 4p": {"electrons_per_atom": 2.8, "centre_eV": -3.42, "lower_mark_eV": -6.2, "upper_mark_eV": -0.6}}, "states_at_the_fermi_level_per_eV_per_atom": 0.5, "mean_states_per_eV_per_atom_in_ranges_from_the_fermi_level": {"−1.5 to 0 eV": 0.53, "−0.3 to 0 eV": 0.47, "0 to 0.3 eV": 0.49, "0 to 1.5 eV": 0.36}, "shares_at_the_fermi_level_percent": {"Ge 4p": 34, "La 5d": 27, "Pd 4d": 14, "Pt 5d": 11, "Ge 4s": 5, "La 4f": 4, "the rest": 6}, "states_at_the_fermi_level_per_eV_per_atom_of_its_element": {"La 5d": 0.67, "La 4f": 0.095, "Pd 4d": 0.35, "Pt 5d": 0.26, "Ge 4s": 0.064, "Ge 4p": 0.42}}, "structure": {"origin_choice": 2, "cell": {"a": 4.416, "c": 9.986}, "sites": [["La", "2c", 0.25, 0.25, 0.2543], ["Pd", "2a", 0.75, 0.25, 0], ["Pt", "2c", 0.25, 0.25, 0.6218], ["Ge", "2b", 0.75, 0.25, 0.5], ["Ge", "2c", 0.25, 0.25, 0.8725]], "relaxed_in": "r²SCAN", "starting_structure": "a calculated one from the Open Quantum Materials Database"}, "ground_state": {"method": "r²SCAN", "program": "our DFT code", "energy_above_hull_meV_per_atom": 0, "magnetic_order": "none"}, "notes_on_the_results": {"notes": ["Within 1.5 eV of the Fermi level the density of states, per eV and atom and averaged over about 0.1 eV, is highest (0.73) at −0.80 eV. It stays above half of that from −2.23 to +0.72 eV, which reaches beyond those 1.5 eV. Within 1.5 eV of the Fermi level it is lowest (0.25) at +1.40 eV.", "The remaining notes are on the crystal's structure and ground state.", "The crystal's relaxation began in space group P2_1/m with 10 atoms in the primitive cell, and ended within 0.03 Å of the higher symmetry of space group P4/nmm."]}, "run_times": {"this_property": ["Our DFT code, r²SCAN single point with density of states (10 atoms, 256 k-points, 1,575-point k-mesh for the density of states): 21 s on 16 vCPUs (AMD EPYC)."]}}